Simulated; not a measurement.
{"material": "amorphous Sr₀.₇Al₀.₃O₀.₉₉N₀.₁₁ on Ge", "family": "amorphous insulators on silicon, germanium and other cubic channels", "design": {"channel": "Ge", "host": "Sr", "guest": "Al", "share": 0.3, "nitrogen": 0.1}, "what": "one periodic stack of amorphous Sr₀.₇Al₀.₃O₀.₉₉N₀.₁₁ and Ge(001), with two interfaces", "formula": "Al19Sr45Ge88N9O76", "method": "A stack is periodic, with two abrupt interfaces on Ge(001), and has no native oxide, interlayer, hydrogen or fixed charge. The insulator has just enough extra anions to take the electrons of the faces' cut bonds. The insulator was melted and quenched between the faces by the learned potential PET-MAD, with every mass set to 25 u, under restraints that keep the channel whole, its back bonds free of anions, the anions apart and the film unpolarised. Then r²SCAN relaxed it for up to about eight steps at one k-point, with the channel's inner planes held, and lined up the two sides by the potentials at their atoms. The insulator's edges are medians over 6 cells of the glass alone, which PET-MAD quenched and r²SCAN relaxed. They are from PBE0 with 1/ε∞ of exact exchange, in one snapshot of PET-MAD's zero-point and 300 K vibrations. The channel's edges are HSE06's at r²SCAN's lattice, with the valence edge raised as spin–orbit coupling raises r²SCAN's. The code is our DFT code, but for the channel's lattice and spin–orbit shift and the glass's ε∞, which are VASP's.", "check_against_measurements": {"summary": "This method failed its check, against internal photoemission from one group on 12 channels and photoemission from seven groups on silicon. Between channels, a change in the insulator's conduction edge over the channel's valence edge was 0.68 eV off (root mean square), where 0.5 was allowed and predicting no change gives 0.70. A change of insulator was 0.69 eV off for electrons, against 0.64, and 0.87 for holes, against 0.92. Without silica, both were about twice as far off as predicting no change. Against internal photoemission, the conduction edges of insulators other than silica lay 0.5 eV too low on silicon, on average, and 0.5 eV too high on germanium. Barriers for holes were 0.7 eV too high on average, and Al₂O₃'s and HfO₂'s on silicon 0.9 to 2.3 eV too high. Nine of the alloy channels weren't compared, SiGe among them. The channel's gap, which the barrier for electrons subtracts, is unchecked, as are the density, the permittivity and the bonds.", "properties": {}}, "caveats": ["The potential feels no long-range field, and it sets where the ions near the interface end up, and so the interface's dipole. Melting eight pairs again in r²SCAN moved their mean barriers by up to 0.7 eV, and the standard errors leave that out.", "A stack has a gap if r²SCAN gives it over 0.3 eV at its one k-point. The others are averaged in, and the mean is unsound if they are the majority.", "By our own rule, a cell is partly crystallised if its cations' strongest Bragg peak is over half a perfect crystal's. Glassy ones have 0.15 to 0.4 of it, and some lie between.", "The hybrid's gaps of these glasses can miss those of real films by about 2 eV either way. Silica's is 9.9 eV against a measured 8.9 (Afanas'ev and Stesmans, 2000)."], "this_stack": {"electron_barrier_ev": 1.677, "hole_barrier_ev": 1.74, "r2scan_gap_at_one_k_point_ev": 0.036}, "mean_of_all_stacks": {"electron_barrier_ev": 1.795, "hole_barrier_ev": 1.622, "percent_with_a_gap": 50.0}, "partly_crystallised": false, "strongest_bragg_peak_of_the_cations": 0.16, "mean_atom_of_the_channel_faces": {"bonds_to_insulator_anions": 1.875, "bonds_to_insulator_cations": 0.0, "bonds_along_the_face": 0.125, "share_with_under_four_bonds": 0.0}, "largest_force_left_ev_angstrom": 0.171, "quench_ps": 13.8, "structure_from_learned_potential": {"lattice_angstrom": [[11.361, 0.0, 0.0], [0.0, 11.361, 0.0], [0.0, 0.0, 35.901]], "sites_fractional": [["Ge", 0.0104, 0.0276, 0.3965], ["Ge", 0.2379, 0.2397, 0.3965], ["Ge", 0.0198, 0.52, 0.4051], ["Ge", 0.2173, 0.7538, 0.4011], ["Ge", 0.5182, 0.988, 0.4044], ["Ge", 0.7323, 0.215, 0.3965], ["Ge", 0.5131, 0.5213, 0.3983], ["Ge", 0.7487, 0.7343, 0.3919], ["Ge", 0.1263, 0.386, 0.3598], ["Ge", 0.3795, 0.1133, 0.3616], ["Ge", 0.1164, 0.8813, 0.3567], ["Ge", 0.3694, 0.6388, 0.3615], ["Ge", 0.6204, 0.3692, 0.36], ["Ge", 0.874, 0.1268, 0.3542], ["Ge", 0.6242, 0.8719, 0.3565], ["Ge", 0.8893, 0.6168, 0.3572], ["Ge", 0.0036, 0.2572, 0.3178], ["Ge", 0.2518, 0.0003, 0.3183], ["Ge", 0.999, 0.7506, 0.3168], ["Ge", 0.2535, 0.5049, 0.3191], ["Ge", 0.4961, 0.2447, 0.3193], ["Ge", 0.7493, 0.9972, 0.3166], ["Ge", 0.4973, 0.7503, 0.3176], ["Ge", 0.7506, 0.4964, 0.319], ["Ge", 0.125, 0.125, 0.2769], ["Ge", 0.375, 0.375, 0.2769], ["Ge", 0.125, 0.625, 0.2769], ["Ge", 0.375, 0.875, 0.2769], ["Ge", 0.625, 0.125, 0.2769], ["Ge", 0.875, 0.375, 0.2769], ["Ge", 0.625, 0.625, 0.2769], ["Ge", 0.875, 0.875, 0.2769], ["Ge", 0.0, 0.0, 0.2373], ["Ge", 0.25, 0.25, 0.2373], ["Ge", 0.0, 0.5, 0.2373], ["Ge", 0.25, 0.75, 0.2373], ["Ge", 0.5, 0.0, 0.2373], ["Ge", 0.75, 0.25, 0.2373], ["Ge", 0.5, 0.5, 0.2373], ["Ge", 0.75, 0.75, 0.2373], ["Ge", 0.125, 0.375, 0.1978], ["Ge", 0.375, 0.125, 0.1978], ["Ge", 0.125, 0.875, 0.1978], ["Ge", 0.375, 0.625, 0.1978], ["Ge", 0.625, 0.375, 0.1978], ["Ge", 0.875, 0.125, 0.1978], ["Ge", 0.625, 0.875, 0.1978], ["Ge", 0.875, 0.625, 0.1978], ["Ge", 0.0, 0.25, 0.1582], ["Ge", 0.25, 0.0, 0.1582], ["Ge", 0.0, 0.75, 0.1582], ["Ge", 0.25, 0.5, 0.1582], ["Ge", 0.5, 0.25, 0.1582], ["Ge", 0.75, 0.0, 0.1582], ["Ge", 0.5, 0.75, 0.1582], ["Ge", 0.75, 0.5, 0.1582], ["Ge", 0.125, 0.125, 0.1187], ["Ge", 0.375, 0.375, 0.1187], ["Ge", 0.125, 0.625, 0.1187], ["Ge", 0.375, 0.875, 0.1187], ["Ge", 0.625, 0.125, 0.1187], ["Ge", 0.875, 0.375, 0.1187], ["Ge", 0.625, 0.625, 0.1187], ["Ge", 0.875, 0.875, 0.1187], ["Ge", 0.0055, 0.9976, 0.0773], ["Ge", 0.2538, 0.2461, 0.0769], ["Ge", 0.9967, 0.5, 0.0793], ["Ge", 0.2592, 0.7444, 0.0788], ["Ge", 0.4957, 0.006, 0.0802], ["Ge", 0.7526, 0.2498, 0.0818], ["Ge", 0.5002, 0.4987, 0.0772], ["Ge", 0.7516, 0.7512, 0.0789], ["Ge", 0.1195, 0.3708, 0.0409], ["Ge", 0.385, 0.1266, 0.0351], ["Ge", 0.1437, 0.8744, 0.0396], ["Ge", 0.3837, 0.6265, 0.0355], ["Ge", 0.6249, 0.3608, 0.0412], ["Ge", 0.8787, 0.1351, 0.0416], ["Ge", 0.6292, 0.8883, 0.0438], ["Ge", 0.8745, 0.6263, 0.0394], ["Ge", 0.97, 0.2788, 0.9981], ["Ge", 0.2839, 0.9766, 0.9961], ["Ge", 0.0364, 0.7247, 0.0045], ["Ge", 0.2369, 0.4987, 0.0024], ["Ge", 0.5637, 0.1988, 0.9986], ["Ge", 0.7274, 0.0417, 0.0057], ["Ge", 0.4998, 0.7863, 0.001], ["Ge", 0.7557, 0.4795, 0.0037], ["O", 0.2252, 0.7658, 0.6049], ["O", 0.7865, 0.6717, 0.9131], ["O", 0.2634, 0.4228, 0.8861], ["Sr", 0.8177, 0.99, 0.6446], ["O", 0.1687, 0.7992, 0.7281], ["N", 0.5065, 0.9211, 0.4488], ["O", 0.0251, 0.4175, 0.6526], ["Sr", 0.214, 0.4466, 0.6799], ["N", 0.9352, 0.982, 0.7021], ["Al", 0.8191, 0.7482, 0.8701], ["N", 0.1504, 0.1112, 0.667], ["Sr", 0.2394, 0.9559, 0.5712], ["O", 0.6307, 0.6016, 0.7301], ["O", 0.388, 0.0307, 0.6092], ["Al", 0.5837, 0.2395, 0.7764], ["Al", 0.6737, 0.7548, 0.6297], ["O", 0.8807, 0.6684, 0.8316], ["Sr", 0.4487, 0.4474, 0.9233], ["Al", 0.0222, 0.1124, 0.6986], ["O", 0.9644, 0.9989, 0.4426], ["O", 0.775, 0.2429, 0.8988], ["Sr", 0.1155, 0.0089, 0.8361], ["Al", 0.492, 0.9795, 0.6426], ["Sr", 0.6763, 0.9017, 0.9243], ["Al", 0.0613, 0.119, 0.6244], ["O", 0.1407, 0.3926, 0.5315], ["O", 0.2182, 0.5368, 0.7423], ["O", 0.8842, 0.628, 0.7308], ["Sr", 0.9425, 0.0856, 0.5414], ["Sr", 0.6845, 0.6469, 0.7961], ["Al", 0.5347, 0.7235, 0.8668], ["N", 0.4033, 0.8873, 0.9772], ["Sr", 0.3036, 0.6585, 0.8306], ["O", 0.1349, 0.1378, 0.5139], ["Al", 0.2281, 0.8454, 0.7731], ["O", 0.1253, 0.6022, 0.9852], ["O", 0.9879, 0.7802, 0.9629], ["O", 0.1309, 0.2057, 0.5888], ["O", 0.5411, 0.3161, 0.8795], ["Sr", 0.6374, 0.4962, 0.5589], ["O", 0.1191, 0.6413, 0.4195], ["Al", 0.9263, 0.3106, 0.6704], ["Sr", 0.3099, 0.2197, 0.6334], ["Sr", 0.2063, 0.8919, 0.6668], ["O", 0.8711, 0.4069, 0.7942], ["O", 0.6801, 0.1606, 0.8075], ["O", 0.3054, 0.4432, 0.6127], ["Al", 0.186, 0.2491, 0.5442], ["O", 0.6312, 0.1025, 0.4123], ["Sr", 0.3303, 0.4111, 0.4884], ["O", 0.0127, 0.3835, 0.8953], ["O", 0.8883, 0.2966, 0.5269], ["O", 0.4198, 0.828, 0.8651], ["O", 0.5403, 0.8307, 0.6383], ["O", 0.1086, 0.7009, 0.5205], ["Sr", 0.3821, 0.98, 0.9109], ["N", 0.9468, 0.847, 0.877], ["O", 0.7408, 0.7411, 0.6733], ["O", 0.6174, 0.0033, 0.52], ["Sr", 0.7698, 0.4085, 0.7359], ["Sr", 0.3679, 0.133, 0.7267], ["Sr", 0.6063, 0.276, 0.6607], ["Al", 0.6174, 0.2117, 0.9061], ["O", 0.3512, 0.9581, 0.5153], ["Sr", 0.5124, 0.7973, 0.7136], ["O", 0.1425, 0.3988, 0.8195], ["O", 0.438, 0.1939, 0.7864], ["Sr", 0.9568, 0.8469, 0.7534], ["Al", 0.4961, 0.9276, 0.5004], ["Sr", 0.5303, 0.1301, 0.5679], ["O", 0.9946, 0.1316, 0.8843], ["Sr", 0.7808, 0.0767, 0.746], ["O", 0.5891, 0.3942, 0.7864], ["O", 0.2723, 0.9887, 0.7818], ["O", 0.7377, 0.583, 0.5063], ["O", 0.9251, 0.1925, 0.6344], ["Al", 0.0243, 0.7379, 0.8452], ["Sr", 0.4641, 0.4623, 0.7353], ["O", 0.6317, 0.6237, 0.6088], ["O", 0.586, 0.0631, 0.8965], ["O", 0.6216, 0.7527, 0.9709], ["Sr", 0.3035, 0.7431, 0.4993], ["O", 0.2226, 0.8345, 0.4436], ["Sr", 0.9674, 0.3574, 0.5873], ["Sr", 0.0047, 0.2584, 0.4665], ["O", 0.7962, 0.2355, 0.4411], ["O", 0.7244, 0.8191, 0.7504], ["O", 0.9444, 0.0524, 0.7962], ["O", 0.8883, 0.8946, 0.519], ["O", 0.0257, 0.9887, 0.5997], ["O", 0.7991, 0.0054, 0.9642], ["O", 0.9944, 0.2191, 0.9534], ["Sr", 0.7161, 0.3676, 0.839], ["Sr", 0.1772, 0.5736, 0.5742], ["Al", 0.1245, 0.4495, 0.8649], ["O", 0.0961, 0.6071, 0.866], ["O", 0.5107, 0.78, 0.5164], ["O", 0.2145, 0.0377, 0.9563], ["Sr", 0.7083, 0.8077, 0.5423], ["O", 0.8776, 0.3997, 0.9838], ["O", 0.3411, 0.2655, 0.5503], ["O", 0.3824, 0.3167, 0.6898], ["N", 0.9604, 0.4684, 0.4471], ["O", 0.5379, 0.6432, 0.9094], ["O", 0.5507, 0.2449, 0.9519], ["O", 0.6687, 0.5105, 0.9644], ["Al", 0.9297, 0.2532, 0.9064], ["Sr", 0.9864, 0.5946, 0.9261], ["Sr", 0.9581, 0.5257, 0.5149], ["Sr", 0.9923, 0.7961, 0.4668], ["O", 0.3543, 0.6581, 0.6891], ["Sr", 0.9857, 0.7896, 0.5736], ["O", 0.7906, 0.3871, 0.6657], ["O", 0.4125, 0.5114, 0.5447], ["Sr", 0.9982, 0.9757, 0.9359], ["O", 0.7826, 0.7899, 0.4369], ["Sr", 0.4126, 0.6573, 0.6225], ["Sr", 0.0239, 0.5512, 0.7804], ["N", 0.624, 0.2238, 0.7276], ["O", 0.2895, 0.4065, 0.9681], ["Sr", 0.8141, 0.0497, 0.8477], ["Al", 0.6592, 0.6393, 0.9385], ["O", 0.6746, 0.8006, 0.86], ["O", 0.4157, 0.9703, 0.6857], ["O", 0.5145, 0.6184, 0.8326], ["O", 0.6537, 0.6048, 0.406], ["Sr", 0.3623, 0.3095, 0.8367], ["Sr", 0.1976, 0.2407, 0.9207], ["Sr", 0.6015, 0.6923, 0.4655], ["Sr", 0.7478, 0.4411, 0.4542], ["Sr", 0.7491, 0.0049, 0.4626], ["O", 0.9598, 0.5724, 0.5841], ["O", 0.4824, 0.5081, 0.4469], ["Sr", 0.8758, 0.5751, 0.6483], ["O", 0.5294, 0.3328, 0.5927], ["O", 0.1191, 0.1375, 0.4114], ["O", 0.2949, 0.1181, 0.8682], ["Sr", 0.4465, 0.0184, 0.8236], ["N", 0.1241, 0.7869, 0.8084], ["O", 0.2768, 0.2672, 0.4433], ["O", 0.7843, 0.8243, 0.6034], ["Al", 0.3958, 0.3926, 0.5759], ["Sr", 0.2544, 0.047, 0.4633], ["N", 0.9555, 0.2476, 0.7172], ["Al", 0.7514, 0.6982, 0.7197], ["O", 0.352, 0.7446, 0.7661], ["Sr", 0.0105, 0.2578, 0.786], ["Al", 0.2674, 0.6747, 0.7293], ["O", 0.6124, 0.0752, 0.6344]]}, "structure_after_r2scan": {"lattice_angstrom": [[11.361, 0.0, 0.0], [0.0, 11.361, 0.0], [0.0, 0.0, 35.901]], "sites_fractional": [["Ge", 0.0073, 0.0236, 0.3941], ["Ge", 0.231, 0.2368, 0.3945], ["Ge", 0.0078, 0.5183, 0.4027], ["Ge", 0.2151, 0.7479, 0.4023], ["Ge", 0.5147, 0.9948, 0.4018], ["Ge", 0.7338, 0.2151, 0.3939], ["Ge", 0.514, 0.5162, 0.3946], ["Ge", 0.7413, 0.735, 0.3897], ["Ge", 0.1214, 0.3853, 0.3587], ["Ge", 0.3761, 0.1157, 0.36], ["Ge", 0.1202, 0.8781, 0.3568], ["Ge", 0.3665, 0.6356, 0.361], ["Ge", 0.6225, 0.3681, 0.3575], ["Ge", 0.8732, 0.1246, 0.3522], ["Ge", 0.6185, 0.8733, 0.3549], ["Ge", 0.8846, 0.6203, 0.3552], ["Ge", 0.0029, 0.2557, 0.3168], ["Ge", 0.2507, 0.9992, 0.3175], ["Ge", 0.0006, 0.7511, 0.3161], ["Ge", 0.2508, 0.503, 0.3184], ["Ge", 0.4959, 0.2443, 0.318], ["Ge", 0.7469, 0.9956, 0.3156], ["Ge", 0.4946, 0.7482, 0.3169], ["Ge", 0.7498, 0.4972, 0.3176], ["Ge", 0.125, 0.125, 0.2769], ["Ge", 0.375, 0.375, 0.2769], ["Ge", 0.125, 0.625, 0.2769], ["Ge", 0.375, 0.875, 0.2769], ["Ge", 0.625, 0.125, 0.2769], ["Ge", 0.875, 0.375, 0.2769], ["Ge", 0.625, 0.625, 0.2769], ["Ge", 0.875, 0.875, 0.2769], ["Ge", 0.0, 0.0, 0.2373], ["Ge", 0.25, 0.25, 0.2373], ["Ge", 0.0, 0.5, 0.2373], ["Ge", 0.25, 0.75, 0.2373], ["Ge", 0.5, 0.0, 0.2373], ["Ge", 0.75, 0.25, 0.2373], ["Ge", 0.5, 0.5, 0.2373], ["Ge", 0.75, 0.75, 0.2373], ["Ge", 0.125, 0.375, 0.1978], ["Ge", 0.375, 0.125, 0.1978], ["Ge", 0.125, 0.875, 0.1978], ["Ge", 0.375, 0.625, 0.1978], ["Ge", 0.625, 0.375, 0.1978], ["Ge", 0.875, 0.125, 0.1978], ["Ge", 0.625, 0.875, 0.1978], ["Ge", 0.875, 0.625, 0.1978], ["Ge", 0.0, 0.25, 0.1582], ["Ge", 0.25, 0.0, 0.1582], ["Ge", 0.0, 0.75, 0.1582], ["Ge", 0.25, 0.5, 0.1582], ["Ge", 0.5, 0.25, 0.1582], ["Ge", 0.75, 0.0, 0.1582], ["Ge", 0.5, 0.75, 0.1582], ["Ge", 0.75, 0.5, 0.1582], ["Ge", 0.125, 0.125, 0.1187], ["Ge", 0.375, 0.375, 0.1187], ["Ge", 0.125, 0.625, 0.1187], ["Ge", 0.375, 0.875, 0.1187], ["Ge", 0.625, 0.125, 0.1187], ["Ge", 0.875, 0.375, 0.1187], ["Ge", 0.625, 0.625, 0.1187], ["Ge", 0.875, 0.875, 0.1187], ["Ge", 0.0058, 0.9981, 0.0769], ["Ge", 0.251, 0.2474, 0.0767], ["Ge", 0.9939, 0.5, 0.0788], ["Ge", 0.2572, 0.746, 0.0784], ["Ge", 0.4954, 0.006, 0.0797], ["Ge", 0.7515, 0.2504, 0.0811], ["Ge", 0.4989, 0.4997, 0.0771], ["Ge", 0.75, 0.7524, 0.0787], ["Ge", 0.1149, 0.3699, 0.0395], ["Ge", 0.3807, 0.1259, 0.0344], ["Ge", 0.1424, 0.8748, 0.0377], ["Ge", 0.3804, 0.6266, 0.0346], ["Ge", 0.6219, 0.362, 0.0402], ["Ge", 0.8744, 0.131, 0.0401], ["Ge", 0.6269, 0.8873, 0.0423], ["Ge", 0.8704, 0.6263, 0.038], ["Ge", 0.9623, 0.2773, 0.9964], ["Ge", 0.2854, 0.9754, 0.9937], ["Ge", 0.0308, 0.7259, 0.0032], ["Ge", 0.2295, 0.5018, 0.0017], ["Ge", 0.557, 0.2015, 0.998], ["Ge", 0.72, 0.0434, 0.0036], ["Ge", 0.4957, 0.7865, 0.9999], ["Ge", 0.7516, 0.4791, 0.0017], ["O", 0.2267, 0.7707, 0.5844], ["O", 0.7814, 0.6608, 0.909], ["O", 0.2512, 0.4267, 0.8842], ["Sr", 0.797, 0.005, 0.6422], ["O", 0.1477, 0.8111, 0.7259], ["N", 0.4991, 0.9334, 0.4465], ["O", 0.0258, 0.4132, 0.6532], ["Sr", 0.2169, 0.4636, 0.6768], ["N", 0.9135, 0.9866, 0.7008], ["Al", 0.8125, 0.7535, 0.8698], ["N", 0.1363, 0.1115, 0.6668], ["Sr", 0.2253, 0.9835, 0.5681], ["O", 0.6119, 0.5939, 0.7312], ["O", 0.3726, 0.036, 0.6102], ["Al", 0.5726, 0.2327, 0.7763], ["Al", 0.6613, 0.7604, 0.6262], ["O", 0.8666, 0.6803, 0.8276], ["Sr", 0.4373, 0.4544, 0.9237], ["Al", 0.0092, 0.1112, 0.6986], ["O", 0.9598, 0.9914, 0.4393], ["O", 0.7599, 0.254, 0.8962], ["Sr", 0.0879, 0.0072, 0.8368], ["Al", 0.4814, 0.9925, 0.6432], ["Sr", 0.6357, 0.9077, 0.9259], ["Al", 0.0472, 0.1222, 0.6238], ["O", 0.1269, 0.3918, 0.5258], ["O", 0.2105, 0.5471, 0.7393], ["O", 0.8674, 0.6273, 0.7278], ["Sr", 0.928, 0.0847, 0.5406], ["Sr", 0.6743, 0.6738, 0.7936], ["Al", 0.5277, 0.7287, 0.8651], ["N", 0.4069, 0.8893, 0.9727], ["Sr", 0.2941, 0.6684, 0.8289], ["O", 0.1243, 0.1352, 0.5138], ["Al", 0.2112, 0.8558, 0.7709], ["O", 0.1208, 0.6054, 0.9832], ["O", 0.9801, 0.78, 0.9613], ["O", 0.1122, 0.213, 0.5879], ["O", 0.529, 0.3273, 0.8787], ["Sr", 0.6172, 0.5074, 0.5538], ["O", 0.108, 0.639, 0.4158], ["Al", 0.9198, 0.3133, 0.671], ["Sr", 0.2953, 0.2288, 0.6328], ["Sr", 0.2082, 0.8992, 0.6656], ["O", 0.8603, 0.4068, 0.7962], ["O", 0.6304, 0.1119, 0.8022], ["O", 0.2978, 0.4532, 0.6104], ["Al", 0.1694, 0.2531, 0.5429], ["O", 0.6318, 0.1039, 0.4081], ["Sr", 0.3173, 0.4154, 0.4841], ["O", 0.0021, 0.3824, 0.8926], ["O", 0.8775, 0.293, 0.5255], ["O", 0.4123, 0.8327, 0.8628], ["O", 0.5362, 0.8457, 0.6399], ["O", 0.0785, 0.688, 0.5172], ["Sr", 0.3633, 0.9866, 0.9076], ["N", 0.9443, 0.8464, 0.8754], ["O", 0.7157, 0.7043, 0.6677], ["O", 0.608, 0.0074, 0.5185], ["Sr", 0.7579, 0.4091, 0.7385], ["Sr", 0.326, 0.1378, 0.7262], ["Sr", 0.5939, 0.2915, 0.6606], ["Al", 0.6039, 0.2205, 0.9049], ["O", 0.3457, 0.9703, 0.5147], ["Sr", 0.4948, 0.7995, 0.7106], ["O", 0.1308, 0.3921, 0.8171], ["O", 0.4169, 0.2193, 0.7797], ["Sr", 0.9417, 0.8422, 0.7528], ["Al", 0.4865, 0.9339, 0.4981], ["Sr", 0.5158, 0.1347, 0.5666], ["O", 0.9685, 0.131, 0.8803], ["Sr", 0.7496, 0.0492, 0.7465], ["O", 0.5945, 0.3815, 0.7897], ["O", 0.2516, 0.0008, 0.778], ["O", 0.7229, 0.5852, 0.5016], ["O", 0.9121, 0.1953, 0.6348], ["Al", 0.0138, 0.7394, 0.8426], ["Sr", 0.4499, 0.4469, 0.7435], ["O", 0.6013, 0.6623, 0.5942], ["O", 0.5709, 0.0737, 0.8927], ["O", 0.6166, 0.745, 0.9699], ["Sr", 0.2877, 0.7483, 0.5131], ["O", 0.2242, 0.8202, 0.4457], ["Sr", 0.9364, 0.3569, 0.5881], ["Sr", 0.9978, 0.2625, 0.4661], ["O", 0.794, 0.2362, 0.4386], ["O", 0.7021, 0.8191, 0.7416], ["O", 0.9114, 0.0422, 0.795], ["O", 0.875, 0.8952, 0.5162], ["O", 0.0159, 0.9927, 0.5983], ["O", 0.7794, 0.0052, 0.96], ["O", 0.9831, 0.2179, 0.9507], ["Sr", 0.7036, 0.4107, 0.8446], ["Sr", 0.156, 0.5621, 0.5709], ["Al", 0.1132, 0.4473, 0.8623], ["O", 0.0823, 0.6039, 0.8603], ["O", 0.4991, 0.7851, 0.5124], ["O", 0.2102, 0.0391, 0.955], ["Sr", 0.6919, 0.8092, 0.5418], ["O", 0.874, 0.4, 0.9815], ["O", 0.324, 0.2677, 0.551], ["O", 0.3738, 0.3228, 0.6887], ["N", 0.9453, 0.4692, 0.4444], ["O", 0.5345, 0.6449, 0.9067], ["O", 0.5397, 0.2472, 0.951], ["O", 0.6656, 0.5061, 0.9613], ["Al", 0.9156, 0.2542, 0.9042], ["Sr", 0.9831, 0.5949, 0.9251], ["Sr", 0.9382, 0.5228, 0.5129], ["Sr", 0.9799, 0.7875, 0.4649], ["O", 0.3158, 0.6882, 0.6813], ["Sr", 0.9746, 0.7905, 0.5708], ["O", 0.7876, 0.3934, 0.665], ["O", 0.393, 0.5143, 0.5401], ["Sr", 0.9823, 0.9751, 0.935], ["O", 0.7701, 0.7916, 0.4345], ["Sr", 0.3967, 0.6779, 0.6153], ["Sr", 0.0161, 0.5456, 0.7807], ["N", 0.6252, 0.229, 0.7269], ["O", 0.2754, 0.412, 0.9653], ["Sr", 0.7803, 0.0483, 0.8484], ["Al", 0.6556, 0.6373, 0.9365], ["O", 0.6676, 0.8086, 0.86], ["O", 0.4045, 0.983, 0.6862], ["O", 0.5082, 0.6274, 0.8293], ["O", 0.6496, 0.6047, 0.4026], ["Sr", 0.3479, 0.3073, 0.8377], ["Sr", 0.1875, 0.25, 0.923], ["Sr", 0.5826, 0.6968, 0.4612], ["Sr", 0.7298, 0.4388, 0.452], ["Sr", 0.7438, 0.0044, 0.4615], ["O", 0.9447, 0.5705, 0.5843], ["O", 0.4864, 0.4935, 0.4428], ["Sr", 0.8862, 0.5787, 0.6527], ["O", 0.5208, 0.343, 0.5882], ["O", 0.1131, 0.1352, 0.4087], ["O", 0.2773, 0.1216, 0.8653], ["Sr", 0.4309, 0.0267, 0.8201], ["N", 0.1122, 0.7916, 0.8059], ["O", 0.2688, 0.2638, 0.4413], ["O", 0.776, 0.8349, 0.6032], ["Al", 0.3838, 0.3985, 0.5733], ["Sr", 0.2446, 0.042, 0.4617], ["N", 0.9488, 0.2481, 0.7177], ["Al", 0.7295, 0.6866, 0.7156], ["O", 0.3372, 0.7583, 0.7616], ["Sr", 0.987, 0.2489, 0.7898], ["Al", 0.2488, 0.688, 0.726], ["O", 0.5963, 0.0924, 0.633]]}, "definitions": "The barrier for holes is the channel's valence edge less the insulator's, and that for electrons is the insulator's conduction edge less the channel's. By our own rule, the glass's valence edge passes over one filled level for every 20 anions, which in oxides usually puts it 0.2 to 0.7 eV under the highest, and with nitrogen can put it further. Its conduction edge passes over up to as many empty levels that are spread over fewer than ten atoms.", "run_times": ["r²SCAN and HSE06 on the channel's crystal in our DFT code (8 atoms): 44 s on 16 vCPUs (Intel Xeon).", "melt, quench and vibrations of the glass with PET-MAD, 6 runs (111 atoms): 1,860 to 1,926 s each on 4 vCPUs (AMD EPYC).", "r²SCAN relaxation of the glass in our DFT code, 6 runs (111 atoms): 168 to 1,199 s each on 16 vCPUs (Intel Xeon).", "levels of the glass in our DFT code, once with HSE06 and twice with dielectric-dependent PBE0, 6 runs (111 atoms): 402 to 811 s each on 16 vCPUs (Intel Xeon).", "melt and quench of the insulator on the channel with PET-MAD, 10 runs (237 atoms): 472 to 1,606 s each on 16 vCPUs (AMD EPYC, Intel Xeon).", "r²SCAN relaxation of the stack in our DFT code, 10 runs (237 atoms): 484 to 1,150 s each on 16 vCPUs (AMD EPYC, Intel Xeon)."]}